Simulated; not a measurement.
{"formula": "AcRhTeO6", "space_group": "P312", "property": "relaxed structure and formation energy", "method": {"name": "r²SCAN", "program": "dft", "known_error": "On oxides and halides in our tests, it missed measured formation enthalpies by 0.07 eV per atom and volumes by 1% on average."}, "notes": ["A learned potential took the relaxation's first steps, and DFT finished it. No distortion of lower symmetry was looked for, except any that an order of spins or orbitals brings, so the crystal may be unstable against one.", "The values with spin–orbit coupling rest on a further run, with no atom moved. All the others leave it out.", "The hull is built from a list of measured and predicted phases of these elements, in the same method. Most of those were relaxed by a learned potential and then loosely by DFT, which in a few left the potential's cell as it was.", "In our tests the cohesive energies of 22 transition metals missed by 0.4 eV per atom on average, and a compound carries its elements' errors in proportion.", "The formation energy is relative to fcc Rh, fcc Ac, trigonal Te and O₂ molecules.", "Our list of phases has no other structure of this formula, so none was compared.", "Actinium has no stable isotope, so this crystal is radioactive.", "In our tests on compounds of Rh, Ir, Pd, Pt or Au with oxygen or a halogen, the gap in r²SCAN was typically 30 to 50% narrower than HSE06's, which may itself be too wide."], "values": {"formation_energy_eV_per_atom": -1.927, "energy_above_hull_meV_per_atom": 0, "cohesive_energy_eV_per_atom": 5.07, "band_gap_eV": 2.45, "gap_is_direct": false, "least_direct_gap_eV": 2.58, "density_g_per_cm3": 7.11, "volume_Å3_per_atom": 14.36, "magnetic_order": "none", "formation_energy_with_spin_orbit_eV_per_atom": -1.919, "band_gap_with_spin_orbit_eV": 2.37, "least_direct_gap_with_spin_orbit_eV": 2.47, "dimensions_of_bonding": 3, "is_polar": false, "nearest_neighbours_Å": {"Te–O": 1.94, "Rh–O": 2.04, "Ac–O": 2.52}, "neighbours": {"Rh": "6 O at 2.04 Å [RhO₆ octahedron, angles 78 to 95°]", "Ac": "6 O at 2.52 Å [AcO₆ octahedron, angles 84 to 98°]", "Te": "6 O at 1.94 Å [TeO₆ octahedron, angles 83 to 94°]", "O": "1 Te at 1.94 Å, 1 Rh at 2.04 Å (Te–O–Rh 99°) and 1 Ac at 2.52 Å"}, "lowest_mixture_of_other_formulas": [{"formula": "RhO2", "space_group": "P4_2/mnm", "share_of_atoms": 0.333, "formation_energy_eV_per_atom": -0.956, "structure_is_from": "the Materials Project"}, {"formula": "Ac2TeO6", "space_group": "P2_12_12_1", "share_of_atoms": 0.25, "formation_energy_eV_per_atom": -2.735, "structure_is_by_analogy": true}, {"formula": "Ac2Te4O11", "space_group": "C2/c", "share_of_atoms": 0.236, "formation_energy_eV_per_atom": -1.985, "structure_is_by_analogy": true}, {"formula": "Ac2Te2O9", "space_group": "P-1", "share_of_atoms": 0.181, "formation_energy_eV_per_atom": -2.238, "structure_is_by_analogy": true}], "energy_above_that_mixture_meV_per_atom": -52}, "structure": {"cell": {"a": 5.266, "c": 5.384}, "sites": [["Rh", "1a", 0, 0, 0], ["Ac", "1d", "1/3", "2/3", 0.5], ["Te", "1e", "2/3", "1/3", 0], ["O", "6l", 0.3471, 0.0434, 0.7975]], "relaxed_in": "r²SCAN", "before_relaxation": {"source": "a calculated one from the Alexandria database", "space_group": "P312", "cell": {"a": 5.334, "c": 5.385}, "sites": [["Rh", "1a", 0, 0, 0], ["Ac", "1d", "1/3", "2/3", 0.5], ["Te", "1e", "2/3", "1/3", 0], ["O", "6l", 0.3449, 0.0414, 0.7948]]}}, "notes_on_the_results": {"notes": ["Through its 6 O, Rh shares edges with 3 Te, and corners with 6 Ac. Through its 6 O, Ac shares corners with 6 Rh and 6 Te. Through its 6 O, Te shares edges with 3 Rh, and corners with 6 Ac.", "The relaxed crystal is itself among the listed phases, one from Alexandria.", "No moments survive from a start with parallel spins.", "The band gap is indirect, from M to a point near k = (0.66, −0.33, 0.13). The least direct gap lies at a point near k = (0.33, 0.31, 0.32). Here k is in the reciprocal axes of the conventional cell."]}, "run_times": {"relaxation_and_ground_state": ["The learned potential PET-MAD, first guess at the structure, which DFT may not use (9 atoms): 9 s on 4 vCPUs (Intel Xeon).", "r²SCAN single point, 3 runs (9 atoms): from 11 s (4×4×4 k-mesh) to 25 s (81 k-points, spin-polarised) on 4 vCPUs (Intel Xeon), summing to 57 s.", "r²SCAN relaxation (9 atoms, 81 k-points, 5 steps): 41 s on 4 vCPUs (Intel Xeon).", "r²SCAN single point with band energies, 3 runs (9 atoms, 81 k-points): from 23 s (bands at 41 k-points) to 37 s (bands at 66 k-points) on 4 vCPUs (Intel Xeon), summing to 89 s.", "r²SCAN+SOC single point with band energies (9 atoms, 4×4×4 k-mesh, bands at 10 k-points): 52 s on 4 vCPUs (Intel Xeon).", "Together these used 17 vCPU-minutes."]}}